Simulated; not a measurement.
{"formula": "CaMgRh4", "space_group": "F-43m", "property": "band gap", "method": {"name": "HSE06, without phonons or spin–orbit coupling", "program": "dft", "known_error": "In our tests HSE06 closed several narrow gaps, of up to 0.3 eV, and an optical one of 0.75 eV. A zero can also be false where the real crystal has a lower symmetry."}, "structure": {"cell": {"a": 7.375}, "sites": [["Ca", "4a", 0, 0, 0], ["Mg", "4c", 0.25, 0.25, 0.25], ["Rh", "16e", 0.6247, 0.6247, 0.6247]], "relaxed_in": "r²SCAN", "starting_structure": "a calculated one from the Alexandria database"}, "values": {"band_gap_eV": 0.0}, "ground_state": {"method": "r²SCAN", "program": "dft", "energy_above_hull_meV_per_atom": 52, "band_gap_eV": 0.0, "magnetic_order": "none"}, "run_times": {"this_property": ["HSE06 single point with band energies (6 atoms, 5×5×5 k-mesh, bands at 6 k-points): 19 s on 16 vCPUs (AMD EPYC)."]}}